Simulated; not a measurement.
{"formula": "MnRh2Pt", "space_group": "P4/mmm", "property": "Bader charges", "method": {"name": "r²SCAN, with Bader's analysis of the density", "program": "our DFT code", "known_error": "In our tests on over 100 crystals, our DFT code's and VASP's mean charges of an element differed by 0.01 e in the median, and by about 0.3 e at most, in perchlorates, where our DFT code's match a calculation with all the electrons."}, "notes": ["A Bader charge is not an oxidation state: in a salt it's usually smaller, and in an alloy it also counts how the atoms share the space.", "Our own script averages the atoms' charges, and gives any maximum of the density on a bond between two like atoms of a non-metal or metalloid to those atoms.", "Electrons between the atoms, as in an electride, count as an atom's unless the density has a maximum there.", "The values leave out spin–orbit coupling.", "The remaining notes are on the crystal's structure and ground state.", "r²SCAN can give a metal moments that are too large, or that the real one lacks, and can choose the wrong order."], "values": {"mean_charges_e": {"Mn": 1.0, "Rh": -0.18, "Pt": -0.63}, "mean_basin_volumes_Å3": {"Mn": 9.7, "Rh": 14.8, "Pt": 17.2}}, "structure": {"cell": {"a": 3.845, "c": 3.825}, "sites": [["Mn", "1a", 0, 0, 0], ["Rh", "2e", 0, 0.5, 0.5], ["Pt", "1c", 0.5, 0.5, 0]], "relaxed_in": "r²SCAN", "starting_structure": "a calculated one from the Open Quantum Materials Database"}, "ground_state": {"method": "r²SCAN", "program": "our DFT code", "energy_above_hull_meV_per_atom": 34, "magnetic_order": "antiferromagnetic"}, "run_times": {"this_property": ["Our DFT code, r²SCAN single point with Bader charges (8 atoms, 800 k-points, spin-polarised): 26 s on 16 vCPUs (AMD EPYC)."]}}